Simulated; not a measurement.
{"formula": "Mg2CoRh5B2", "space_group": "P4/mbm", "property": "electric field gradients and quadrupole couplings", "method": {"name": "r²SCAN", "program": "dft", "known_error": "In our tests on 74 crystals, none a known magnet or with a U, 83 quadrupole couplings lay typically 10% from the measured ones, but small ones can be far off, and in four salts with nearly degenerate d orbitals Fe's Mössbauer splittings were mostly 1.6 to 3 times too large."}, "notes": ["The gradients are for atoms at rest. Vzz is the tensor's principal value of largest size. A coupling is the size of eQVzz/h, for the isotope's tabulated quadrupole moment Q (Stone, IAEA, INDC(NDS)-0833, 2021). A site's number counts its element's sites in the structure's order.", "The gradients are those of the magnetic state, whose order, uneven filling of the orbitals or slight distortion can give a site a gradient or an asymmetry that the structure's symmetry forbids. Where it makes a site's atoms differ, the largest is given. An NQR line leaves out the hyperfine field of that order, which would split it.", "The remaining notes are on the crystal's structure and ground state.", "r²SCAN can give a metal moments that are too large, or that the real one lacks, and can choose the wrong order."], "caution": "Some of these results are doubtful; see the notes after them.", "structure": {"cell": {"a": 9.312, "c": 2.901}, "sites": [["Mg", "4g", 0.1761, 0.6761, 0], ["Co", "2a", 0, 0, 0], ["Rh", "2c", 0, 0.5, 0.5], ["Rh", "8j", 0.0712, 0.2151, 0.5], ["B", "4g", 0.3734, 0.8734, 0]], "relaxed_in": "r²SCAN", "starting_structure": "a calculated one from the Materials Cloud three-dimensional crystals database, as copied in the data set Massive Atomic Diversity"}, "values": {"sites": {"Mg": {"Vzz_1e21_V_per_m2": -0.42, "asymmetry": 0.05, "isotope": "25Mg", "quadrupole_coupling_size_MHz": 2.01, "highest_NQR_line_MHz": 0.604}, "Co": {"Vzz_1e21_V_per_m2": 2.29, "asymmetry": 0.0, "isotope": "59Co", "quadrupole_coupling_size_MHz": 23.3, "highest_NQR_line_MHz": 4.98}, "Rh1": {"Vzz_1e21_V_per_m2": -4.91, "asymmetry": 0.45}, "Rh2": {"Vzz_1e21_V_per_m2": -1.27, "asymmetry": 0.06}, "B": {"Vzz_1e21_V_per_m2": 0.37, "asymmetry": 0.37, "Vzz_axis": "at right angles to c", "isotope": "11B", "quadrupole_coupling_size_MHz": 0.365, "highest_NQR_line_MHz": 0.186}}}, "ground_state": {"method": "r²SCAN", "program": "dft", "energy_above_hull_meV_per_atom": 0, "magnetic_order": "ferromagnetic"}, "notes_on_the_results": {"notes": ["By Löwdin's projections, B's p orbital along the axis of Vzz holds 0.88 electrons, and the two across it 0.87 each on average. These counts move charge from anions to cations, so they compare only between sites with like neighbours, and to about 0.03 electron. In our tests an imbalance of under 0.2 electron followed the gradient poorly.", "At Mg, Co, Rh1 and Rh2, a coarser mesh of k-points may change the gradient by up to a quarter, or by 0.04 × 10²¹ V/m² where it is small."]}, "run_times": {"this_property": ["r²SCAN single point with electric field gradients, 2 runs (20 atoms, spin-polarised): 58 s (352 k-points) and 89 s (750 k-points) on 16 vCPUs (AMD EPYC).", "r²SCAN single point (20 atoms, 384 k-points, spin-polarised): 80 s on 16 vCPUs (AMD EPYC).", "Together these used 61 vCPU-minutes."]}}